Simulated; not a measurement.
{"formula": "C4H6AgN3", "space_group": "Pna2_1", "property": "refractive index and optical absorption", "method": {"name": "r²SCAN+rVV10 by independent particles, moved to HSE06's gap, without excitons, local fields, phonons or spin–orbit coupling", "program": "dft", "known_error": "In our tests on 54 crystals with direct gaps over 1.2 eV, it missed the refractive index measured below the gap by 3% on average, while Abbe numbers were about a quarter too high, and absorption near the edge was often only half the measured."}, "notes": ["The remaining notes are on the crystal's structure and ground state.", "Another structure of this formula may hold other molecules, as an isomer does, and then isn't a form of the same compound.", "The gap in r²SCAN+rVV10 is typically 20 to 30% too narrow, by our tests."], "caution": "The crystal's structure or ground state is in some doubt; see the notes after the results.", "values": {"refractive_index_at_long_wavelengths": 1.77, "electronic_permittivity": 3.15, "refractive_index_at_589_nm": 1.8, "refractive_index_at_589_nm_by_polarisation": {"along a": 1.85, "along b": 1.77, "along c": 1.79}, "birefringence_at_long_wavelengths": 0.078, "birefringence_at_589_nm": 0.085, "abbe_number": 36, "onset_of_direct_absorption_at_1_per_μm_eV": 5.09, "onset_above_band_gap_eV": 0.18, "onset_of_direct_absorption_at_10_per_μm_eV": 5.43, "direct_absorption_at_589_nm_per_μm": 0, "efficiency_of_an_ideal_solar_cell_0.5_μm_thick_by_direct_absorption_percent": 0.0}, "structure": {"cell": {"a": 6.796, "b": 8.207, "c": 9.495}, "sites": [["Ag", "4a", 0.1998, 0.22, 0], ["C", "4a", 0.0011, 0.0743, 0.2705], ["C", "4a", -0.0042, 0.3403, 0.573], ["C", "4a", 0.0048, 0.452, 0.7019], ["C", "4a", 0.2083, 0.4811, 0.7524], ["N", "4a", 0.0164, 0.9618, 0.369], ["N", "4a", 0.1684, 0.0916, 0.195], ["N", "4a", 0.2039, 0.9018, 0.3572], ["H", "4a", 0.0595, 0.4293, 0.175], ["H", "4a", 0.0831, 0.5996, 0.2875], ["H", "4a", 0.0355, 0.2155, 0.6007], ["H", "4a", 0.0971, 0.3824, 0.4911], ["H", "4a", 0.1298, 0.8539, 0.7529], ["H", "4a", 0.1521, 0.6605, 0.0288]], "relaxed_in": "r²SCAN+rVV10", "starting_structure": "a measured one from the Crystallography Open Database"}, "ground_state": {"method": "r²SCAN+rVV10", "program": "dft", "energy_above_hull_meV_per_atom": 195, "magnetic_order": "none"}, "notes_on_the_results": {"notes": ["Every transition is moved up by 1.14 eV, which makes the least direct gap 4.92 eV, as in HSE06. That is also its band gap.", "The transition across r²SCAN+rVV10's least direct gap, at Γ, is forbidden or nearly so: its Kane energy 2|p|²/m is under 0.01 eV. The first transition at that point whose mean Kane energy is 1 eV or more lies 0.90 eV higher.", "Some polarisation reaches 1 per μm at 5.04 eV, and at 5.26 eV all of them do, a spread of 0.22 eV. By axis, it is first reached at 5.04 eV along a, 5.26 eV along b and 5.17 eV along c.", "Up to 12 eV, the mean ε₂, smoothed by 0.1 eV, has peaks of 4.1 at 7.4 eV and 2.3 at 8.8 eV.", "The onsets share the error of HSE06's gap. In our tests on crystals other than halides to which it gave 4 to 6 eV, HSE06 missed 14 measured band gaps by 0.4 eV on average, nearly always too narrow, and 28 edges of absorption by as much, either way.", "The remaining notes are on the crystal's structure and ground state.", "Its volume ends 5% smaller than in the measured structure from which it began.", "Another structure of this formula, a measured one (COD 7200314) in space group I-42d, lies 16 meV per atom below the crystal."]}, "run_times": {"this_property": ["HSE06 single point with band energies (56 atoms, 12 k-points, bands at 7 k-points): 41 s on 16 vCPUs (AMD EPYC).", "r²SCAN+rVV10 single point with independent-particle optics (56 atoms, 36 k-points, 243 bands, k·p interpolation between the k-points): 96 s on 16 vCPUs (AMD EPYC).", "r²SCAN+rVV10 single point with independent-particle optics (56 atoms, 36 k-points, 1 k-point for the optics, 83 empty bands): 36 s on 16 vCPUs (AMD EPYC).", "Together these used 46 vCPU-minutes."]}}